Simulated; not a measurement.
{"formula": "Ca2Rh2Cd", "space_group": "Immm", "property": "Bader charges", "method": {"name": "r²SCAN, with Bader's analysis of the density", "program": "our DFT code", "known_error": "In our tests on over 100 crystals, our DFT code's and VASP's mean charges of an element differed by 0.01 e in the median, and by about 0.3 e at most, in perchlorates, where our DFT code's match a calculation with all the electrons."}, "notes": ["A Bader charge is not an oxidation state: in a salt it's usually smaller, and in an alloy it also counts how the atoms share the space.", "Our own script averages the atoms' charges, and gives any maximum of the density on a bond between two like atoms of a non-metal or metalloid to those atoms.", "Electrons between the atoms, as in an electride, count as an atom's unless the density has a maximum there."], "structure": {"cell": {"a": 4.39, "b": 5.745, "c": 8.542}, "sites": [["Ca", "4i", 0, 0, 0.2951], ["Rh", "4g", 0, 0.2785, 0], ["Cd", "2b", 0, 0.5, 0.5]], "relaxed_in": "r²SCAN", "starting_structure": "a calculated one from the Open Quantum Materials Database"}, "values": {"mean_charges_e": {"Ca": 1.33, "Rh": -1.23, "Cd": -0.21}, "mean_basin_volumes_Å3": {"Ca": 14.2, "Rh": 27.7, "Cd": 24.1}}, "ground_state": {"method": "r²SCAN", "program": "our DFT code", "energy_above_hull_meV_per_atom": 0, "magnetic_order": "none"}, "run_times": {"this_property": ["Our DFT code, r²SCAN single point with Bader charges (5 atoms, 864 k-points): 11 s on 4 vCPUs (AMD EPYC)."]}}